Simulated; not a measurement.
{"formula": "Y2C3", "space_group": "I-43d", "property": "Bader charges", "method": {"name": "r²SCAN, with Bader's analysis of the density", "program": "our DFT code", "known_error": "In our tests on over 100 crystals, our DFT code's and VASP's mean charges of an element differed by 0.01 e in the median, and by about 0.3 e at most, in perchlorates, where our DFT code's match a calculation with all the electrons."}, "notes": ["A Bader charge is not an oxidation state: in a salt it's usually smaller, and in an alloy it also counts how the atoms share the space.", "Our own script averages the atoms' charges, and gives any maximum of the density on a bond between two like atoms of a non-metal or metalloid to those atoms.", "Electrons between the atoms, as in an electride, count as an atom's unless the density has a maximum there."], "structure": {"cell": {"a": 8.243}, "sites": [["Y", "16c", 0.0501, 0.0501, 0.0501], ["C", "24d", 0.2944, 0, 0.25]], "relaxed_in": "r²SCAN", "starting_structure": "a calculated one from the Materials Project"}, "values": {"mean_charges_e": {"Y": 1.73, "C": -1.15}, "mean_basin_volumes_Å3": {"Y": 14.5, "C": 13.7}}, "ground_state": {"method": "r²SCAN", "program": "our DFT code", "energy_above_hull_meV_per_atom": 70, "magnetic_order": "none"}, "run_times": {"this_property": ["Our DFT code, r²SCAN single point with Bader charges (20 atoms, 7×7×7 k-mesh): 33 s on 4 vCPUs (Intel Xeon)."]}}